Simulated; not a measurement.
{"formula": "N3S3F3", "space_group": "R-3", "property": "Bader charges", "method": {"name": "r²SCAN+rVV10, with Bader's analysis of the density", "program": "our DFT code", "known_error": "In our tests on over 100 crystals, our DFT code's and VASP's mean charges of an element differed by 0.01 e in the median, and by about 0.3 e at most, in perchlorates, where our DFT code's match a calculation with all the electrons."}, "notes": ["A Bader charge is not an oxidation state: in a salt it's usually smaller, and in an alloy it also counts how the atoms share the space.", "Our own script averages the atoms' charges, and gives any maximum of the density on a bond between two like atoms of a non-metal or metalloid to those atoms.", "The remaining notes are on the crystal's structure and ground state.", "In a crystal of molecules, the gap in r²SCAN+rVV10 was typically 35 to 45% narrower than by G₀W₀ in our tests."], "values": {"mean_charges_e": {"N": -1.61, "S": 2.27, "F": -0.66}, "mean_basin_volumes_Å3": {"N": 15.9, "S": 12.8, "F": 15.3}}, "structure": {"cell": {"a": 10.068, "c": 9.157}, "sites": [["N", "18f", 0.0311, 0.1658, 0.3345], ["S", "18f", 0.0333, 0.1758, 0.6902], ["F", "18f", 0.0345, 0.191, 0.8689]], "relaxed_in": "r²SCAN+rVV10", "starting_structure": "a calculated one from the Materials Project"}, "ground_state": {"method": "r²SCAN+rVV10", "program": "our DFT code", "energy_above_hull_meV_per_atom": 392, "magnetic_order": "none"}, "run_times": {"this_property": ["Our DFT code, r²SCAN+rVV10 single point with Bader charges (18 atoms, 160 k-points): 13 s on 16 vCPUs (Intel Xeon)."]}}